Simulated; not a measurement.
{"property": "hyperfine couplings of a paramagnetic defect, as ESR and ENDOR would see them", "host": "α-Al₂O₃", "formula": "Al2O3", "defect": "Ga on a site of Al next to an interstitial H", "symbol": "Ga_Al–H_i", "charge": 0, "spin_S": "1/2", "method": "Every coupling is calculated by DFT, and not measured, in the plane-wave PAW program VASP 6.6.1 (a patched build), with the tensors as in Szász, Hornos, Marsman and Gali (Phys. Rev. B 88, 075202). Each is under its method's name: the screened hybrid HSE06; DD-PBE0, an unscreened hybrid with a share of 1/ε∞ = 0.322 of exact exchange (with ε∞ from r²SCAN in our DFT code); the meta-GGA r²SCAN; or the GGA PBEsol. With less exact exchange a trapped carrier tends to spread further. The cell has 190 sites, on r²SCAN's lattice from our DFT code, with the Γ point alone, a cutoff of 405 eV and the PAW files Al_GW, Ga_d_GW, H and O. The starting structure and the spin came from an earlier search over sites, shapes and spins, in r²SCAN and HSE06 in our DFT code. HSE06 relaxed it at that spin, aiming at forces under 0.05 eV/Å. Each method was then made self-consistent at that one structure and spin, from HSE06's orbitals. The contact term includes VASP's perturbative term for the core's polarisation at O, which VASP finds with a GGA's potential in every method. It leaves out the frozen core's polarisation at Al and Ga. The calculation is scalar-relativistic, with no spin–orbit coupling, and so has no g shift and no orbital term. It has no vibrations either. Nuclear spins, moments and abundances are from EasySpin's table, after Stone (IAEA INDC(NDS)-0658 and 0650).", "lab_check": "For nuclei other than transition-metal guests' own, the method passed its check against 73 measured couplings of 45 centres: HSE06's median error in a coupling's size was 7%, with 65 within 30%. DD-PBE0's was 7%, r²SCAN's 10% and PBEsol's 19%. HSE06's median error in 16 measured quadrupole couplings' sizes was 8%, and 58 of 71 centres had the point group of their source's model. Signs weren't checked, and many of the measured values were read from abstracts or from others' tables. Another 8 measured centres have no finished calculation.", "known_error": "In tests in HSE06 on a few centres, the largest coupling of the atom with the most spin changed by up to 7% in a cell twice as large (5 centres, in SiC, AlN, Si₃N₄ and HfO₂), by up to 3% with a higher cutoff and finer grids (9 centres), and by under 1% when relaxed further (10). In the first two of those tests, weaker couplings changed by up to 11% and 6%. All of those were at the Γ point. For five more centres in smaller cells of InGaZnO₄, In₂O₃ and ZnO, three of them at a mean-value point, the higher cutoff and finer grids changed none by over 4%. In narrower gaps the spin reaches further, and the errors are larger: for Se⁺ in Si, in PBEsol, 512 sites on a mesh changed the nearest Si's coupling by about 20%, and a weaker one by over a factor of two. Each PAW file was tested on a few small radicals or free ions, against all-electron X2C in PySCF in the same functional, with the coupling's operator by our own code. Each isotope below has VASP's error in a for the worst test with s-like spin, and for the worst with pure p or d spin, whose a comes from polarisation alone, where there was such a test. Those errors are percentages of the all-electron HSE06 value, and a positive one lies on the side away from zero. With p or d spin, much of r²SCAN's and PBEsol's difference from HSE06 in a is this error in the core's treatment, so b and the atoms' spins compare the functionals more fairly. The field gradients weren't tested in that way. Quadrupole couplings of B, Zn, Ga, Ge and In may be somewhat off. Searching 61 defects again, with three times the random moves, found a lower state at 7 of their 183 stable charges (4%).", "definitions": "Couplings are for H = S·A·I, with the state's whole spin S, and include the sign of the isotope's magnetic moment. The isotropic part a is the contact term. The axial part b is half of the dipolar principal value of largest size, so an axial tensor has a + 2b along its axis and a − b across it. At g = 2, 28.0 MHz splits a line by 1 mT. Vzz is the electric field gradient's principal value of largest size, and η is |Vxx − Vyy|/|Vzz|. In the methods other than HSE06, b and Vzz are from the principal values whose axes lie nearest to HSE06's. An atom's spin is the net spin, in electrons, of all the space that is nearer to it than to any other atom, so a vacancy's is shared among its neighbours. The parts by angular momentum are those within its PAW sphere, which misses much of a diffuse orbital and can take in some of a neighbour's. Places are in Å from the defect's middle. They and the axes are in the Cartesian frame of the primitive cell below. A small v is a vacancy.", "notes": ["In the search this charge was never the lowest, at any Fermi level in the gap, so it would be seen only out of equilibrium, as after light or irradiation.", "The quadrupole coupling of Al may be somewhat too small, through its PAW file."], "structure_in_HSE06": {"in_words": "One Ga lies on a 6-fold site of Al, with 1 H at 1.86 Å and 6 O at 1.93 to 2.05 Å. One H lies between the sites, with 1 Ga at 1.86 Å, 1 Al at 1.96 Å and 6 O at 2.02 to 2.07 Å. Those two atoms are 1.86 Å apart.", "atoms_as_element_x_y_z_spin": ["Ga 0.00 0.00 -0.93 0.01", "H 0.00 0.00 0.93 0.64", "O -0.79 1.58 -0.15 0.06", "O 1.77 -0.11 -0.15 0.06", "O -0.98 -1.48 -0.15 0.06", "Al 0.00 0.00 2.89 0.00", "O 0.93 1.41 2.05 0.05", "O -1.68 0.11 2.05 0.05", "O 0.75 -1.51 2.04 0.05", "O 0.76 -1.28 -2.34 0.00", "O 0.73 1.29 -2.34 0.00", "O -1.49 -0.02 -2.34 0.00"]}, "spin_on_all_atoms_by_element": {"HSE06": {"Al": 0.01, "Ga": 0.01, "H": 0.64, "O": 0.35}, "DD-PBE0": {"Al": 0.01, "Ga": 0.0, "H": 0.65, "O": 0.34}, "r²SCAN": {"Al": 0.01, "Ga": 0.0, "H": 0.63, "O": 0.36}, "PBEsol": {"Al": 0.02, "Ga": 0.01, "H": 0.59, "O": 0.39}}, "isotopes": {"¹H": {"I": "1/2", "γ/2π_MHz/T": 42.577, "natural_abundance_percent": 99.9885, "tests_on_radicals": {"with s-like spin": {"all_electron_a_in_HSE06_MHz": 1440, "VASP's_error_percent": {"HSE06": 0, "r²SCAN": 1, "PBEsol": 0}}}}, "⁶⁹Ga": {"I": "3/2", "γ/2π_MHz/T": 10.248, "Q_barn": 0.171, "natural_abundance_percent": 60.108, "tests_on_radicals": {"with s-like spin": {"all_electron_a_in_HSE06_MHz": 1783, "VASP's_error_percent": {"HSE06": -1, "r²SCAN": -3, "PBEsol": 0}}, "with pure p spin": {"all_electron_a_in_HSE06_MHz": -310, "VASP's_error_percent": {"HSE06": 22, "r²SCAN": 31, "PBEsol": 5}}, "VASP's_error_in_b_in_HSE06_percent": -2}}, "¹⁷O": {"I": "5/2", "γ/2π_MHz/T": -5.774, "Q_barn": -0.0256, "natural_abundance_percent": 0.038, "tests_on_radicals": {"with s-like spin": {"all_electron_a_in_HSE06_MHz": -275, "VASP's_error_percent": {"HSE06": 3, "r²SCAN": 15, "PBEsol": 6}}, "with pure p spin": {"all_electron_a_in_HSE06_MHz": -58.8, "VASP's_error_percent": {"HSE06": 5, "r²SCAN": 69, "PBEsol": 19}}, "VASP's_error_in_b_in_HSE06_percent": 2}}, "²⁷Al": {"I": "5/2", "γ/2π_MHz/T": 11.103, "Q_barn": 0.1466, "natural_abundance_percent": 100.0, "tests_on_radicals": {"with s-like spin": {"all_electron_a_in_HSE06_MHz": 640, "VASP's_error_percent": {"HSE06": -1, "r²SCAN": -5, "PBEsol": 0}}, "with pure p spin": {"all_electron_a_in_HSE06_MHz": -118, "VASP's_error_percent": {"HSE06": 4, "r²SCAN": 11, "PBEsol": -4}}, "VASP's_error_in_b_in_HSE06_percent": 0}}}, "about_the_shells": "No symmetry was imposed on the runs. The approximate point group has those of the crystal's operations that keep the nearby atoms within 0.07 Å (0.2 Å in a flexible network, if its bonds match), and the main spins and their couplings within 15%, in HSE06 or on a mesh if one was run. Spins and tensors are averaged over it, since the supercell and its k-point often have less symmetry than the defect. Where they split like nuclei by more than that, the group found is too low. A shell is the nuclei of one element that lie about as far from the defect's middle and whose principal values match within about 5% of the largest, by symmetry or by chance. Its values are their mean, and its place, neighbours and axis are those of one of them. Only the defect's own atoms, those with the most spin and the most strongly coupled are given, and none that lies nearly as close to the defect's image in the next cell. The values are for one frozen structure, whose spin can be gathered on fewer atoms than ESR finds. A real centre that hops or tunnels between like distortions shows their average, and one on another of the host's sites may differ.", "approximate_point_group": "C3", "shells": [{"nucleus": "¹H", "count": 1, "role": "the defect's own and the one with the most spin in HSE06", "place_Å": "0.00 0.00 0.93", "neighbours": "1 Ga at 1.86 Å, 1 Al at 1.96 Å and 6 O at 2.02 to 2.07 Å", "spin_on_each_atom": {"HSE06": 0.639, "DD-PBE0": 0.649, "r²SCAN": 0.632, "PBEsol": 0.586}, "spin_in_its_sphere_in_HSE06": {"s": 0.358, "p": 0.001}, "isotropic_a_MHz": {"HSE06": 1382, "DD-PBE0": 1404, "r²SCAN": 1403, "PBEsol": 1231}, "axial_b_MHz": {"HSE06": 8.03, "DD-PBE0": 8.1, "r²SCAN": 8.2, "PBEsol": 7.92}, "principal_values_in_HSE06_MHz": [1398, 1374, 1374], "axis_of_b_in_HSE06": "0.00 0.00 1.00"}, {"nucleus": "⁶⁹Ga", "count": 1, "role": "the defect's own", "place_Å": "0.00 0.00 -0.93", "from_the_nearest_atom_with_the_most_spin_Å": 1.86, "neighbours": "1 H at 1.86 Å and 6 O at 1.93 to 2.05 Å", "spin_on_each_atom": {"HSE06": 0.005, "DD-PBE0": 0.004, "r²SCAN": 0.004, "PBEsol": 0.011}, "spin_in_its_sphere_in_HSE06": {"s": -0.006, "p": 0.005, "d": 0.016}, "isotropic_a_MHz": {"HSE06": -115, "DD-PBE0": -123, "r²SCAN": -122, "PBEsol": -45.5}, "axial_b_MHz": {"HSE06": 12.7, "DD-PBE0": 12.7, "r²SCAN": 12.2, "PBEsol": 13.4}, "principal_values_in_HSE06_MHz": [-128, -128, -89.8], "axis_of_b_in_HSE06": "0.00 0.00 1.00", "quadrupole_coupling_eQVzz/h_MHz": {"HSE06": 0.79, "DD-PBE0": 1.16, "r²SCAN": 0.38, "PBEsol": -0.9}}, {"nucleus": "¹⁷O", "count": 3, "place_Å": "-0.79 1.58 -0.15", "from_the_nearest_atom_with_the_most_spin_Å": 2.07, "neighbours": "3 Al at 1.85 to 1.95 Å, 1 Ga at 1.93 Å and 1 H at 2.07 Å", "spin_on_each_atom": {"HSE06": 0.061, "DD-PBE0": 0.06, "r²SCAN": 0.062, "PBEsol": 0.066}, "spin_in_its_sphere_in_HSE06": {"s": 0.005, "p": 0.052}, "isotropic_a_MHz": {"HSE06": -41.7, "DD-PBE0": -42.9, "r²SCAN": -43.5, "PBEsol": -40.3}, "core's_part_of_a_in_HSE06_MHz": 8.64, "axial_b_MHz": {"HSE06": -11.4, "DD-PBE0": -11.3, "r²SCAN": -11.7, "PBEsol": -11.5}, "principal_values_in_HSE06_MHz": [-64.5, -30.3, -30.3], "axis_of_b_in_HSE06": "-0.45 0.83 -0.34", "quadrupole_coupling_eQVzz/h_MHz": {"HSE06": 2.61, "DD-PBE0": 2.62, "r²SCAN": 2.53, "PBEsol": 2.47}, "η_in_HSE06": 0.7}, {"nucleus": "¹⁷O", "count": 3, "place_Å": "0.93 1.41 2.05", "from_the_nearest_atom_with_the_most_spin_Å": 2.02, "neighbours": "4 Al at 1.87 to 1.99 Å and 1 H at 2.02 Å", "spin_on_each_atom": {"HSE06": 0.05, "DD-PBE0": 0.049, "r²SCAN": 0.051, "PBEsol": 0.053}, "spin_in_its_sphere_in_HSE06": {"s": 0.004, "p": 0.041}, "isotropic_a_MHz": {"HSE06": -36.4, "DD-PBE0": -37.4, "r²SCAN": -39.0, "PBEsol": -33.7}, "core's_part_of_a_in_HSE06_MHz": 6.87, "axial_b_MHz": {"HSE06": -9.25, "DD-PBE0": -9.23, "r²SCAN": -9.57, "PBEsol": -9.27}, "principal_values_in_HSE06_MHz": [-54.9, -27.2, -27.1], "axis_of_b_in_HSE06": "0.44 0.75 0.50", "quadrupole_coupling_eQVzz/h_MHz": {"HSE06": 2.2, "DD-PBE0": 2.22, "r²SCAN": 2.11, "PBEsol": 2.0}, "η_in_HSE06": 0.5}, {"nucleus": "²⁷Al", "count": 1, "place_Å": "0.00 0.00 2.89", "from_the_nearest_atom_with_the_most_spin_Å": 1.96, "neighbours": "6 O at 1.89 to 1.96 Å and 1 H at 1.96 Å", "spin_on_each_atom": {"HSE06": 0.001, "DD-PBE0": 0.0, "r²SCAN": -0.001, "PBEsol": 0.004}, "spin_in_its_sphere_in_HSE06": {"s": -0.003, "p": -0.002, "d": 0.004}, "isotropic_a_MHz": {"HSE06": -25.7, "DD-PBE0": -26.6, "r²SCAN": -26.1, "PBEsol": -16.7}, "axial_b_MHz": {"HSE06": 2.02, "DD-PBE0": 2.02, "r²SCAN": 1.85, "PBEsol": 2.2}, "principal_values_in_HSE06_MHz": [-27.7, -27.7, -21.7], "axis_of_b_in_HSE06": "0.00 0.00 1.00", "quadrupole_coupling_eQVzz/h_MHz": {"HSE06": 0.65, "DD-PBE0": 0.71, "r²SCAN": 0.6, "PBEsol": 0.37}}, {"nucleus": "²⁷Al", "count": 3, "place_Å": "-2.39 1.38 3.36", "from_the_nearest_atom_with_the_most_spin_Å": 3.67, "neighbours": "6 O at 1.85 to 1.98 Å", "spin_on_each_atom": {"HSE06": 0.002, "DD-PBE0": 0.002, "r²SCAN": 0.002, "PBEsol": 0.003}, "spin_in_its_sphere_in_HSE06": {"s": 0.001, "p": 0.001}, "isotropic_a_MHz": {"HSE06": 4.88, "DD-PBE0": 4.42, "r²SCAN": 5.37, "PBEsol": 7.38}, "axial_b_MHz": {"HSE06": 0.66, "DD-PBE0": 0.64, "r²SCAN": 0.67, "PBEsol": 0.71}, "principal_values_in_HSE06_MHz": [6.19, 4.31, 4.13], "axis_of_b_in_HSE06": "-0.41 0.61 0.68", "quadrupole_coupling_eQVzz/h_MHz": {"HSE06": 2.21, "DD-PBE0": 2.24, "r²SCAN": 2.08, "PBEsol": 2.08}, "η_in_HSE06": 0.36}, {"nucleus": "²⁷Al", "count": 6, "place_Å": "-2.41 1.39 0.71", "from_the_nearest_atom_with_the_most_spin_Å": 2.79, "neighbours": "6 O at 1.85 to 1.99 Å", "spin_on_each_atom": {"HSE06": -0.001, "DD-PBE0": -0.001, "r²SCAN": -0.001, "PBEsol": 0.0}, "isotropic_a_MHz": {"HSE06": -2.89, "DD-PBE0": -2.94, "r²SCAN": -2.96, "PBEsol": -2.95}, "axial_b_MHz": {"HSE06": 0.65, "DD-PBE0": 0.66, "r²SCAN": 0.65, "PBEsol": 0.61}, "principal_values_in_HSE06_MHz": [-3.68, -3.41, -1.59], "axis_of_b_in_HSE06": "0.86 -0.51 0.09", "quadrupole_coupling_eQVzz/h_MHz": {"HSE06": 1.9, "DD-PBE0": 1.93, "r²SCAN": 1.8, "PBEsol": 1.8}, "η_in_HSE06": 0.67}, {"nucleus": "²⁷Al", "count": 3, "place_Å": "-0.01 2.77 -1.48", "from_the_nearest_atom_with_the_most_spin_Å": 3.67, "neighbours": "6 O at 1.85 to 1.98 Å", "spin_on_each_atom": {"HSE06": 0.001, "DD-PBE0": 0.001, "r²SCAN": 0.001, "PBEsol": 0.002}, "isotropic_a_MHz": {"HSE06": 2.04, "DD-PBE0": 1.73, "r²SCAN": 2.38, "PBEsol": 3.69}, "axial_b_MHz": {"HSE06": 0.57, "DD-PBE0": 0.56, "r²SCAN": 0.57, "PBEsol": 0.61}, "principal_values_in_HSE06_MHz": [3.18, 1.59, 1.36], "axis_of_b_in_HSE06": "-0.32 -0.64 0.70", "quadrupole_coupling_eQVzz/h_MHz": {"HSE06": 2.18, "DD-PBE0": 2.21, "r²SCAN": 2.07, "PBEsol": 2.07}, "η_in_HSE06": 0.68}], "agreement_between_methods": {"about": "Each is against HSE06. The overlap is 1 − Σ|s − s′|/Σ(|s| + |s′|) over all atoms, and is 1 where their spins are the same. The counts and the mean are over the shells above that have a principal value of 5 MHz or more in HSE06, and the mean is of the changes' sizes, in the principal value whose axis lies nearest to that of HSE06's largest.", "DD-PBE0": {"overlap_of_the_atoms'_spins": 0.99, "shells_with_the_same_sign_of_a": "6 of 6", "same_strongest_shell": true, "mean_change_in_the_largest_principal_value_percent": 4}, "r²SCAN": {"overlap_of_the_atoms'_spins": 0.99, "shells_with_the_same_sign_of_a": "6 of 6", "same_strongest_shell": true, "mean_change_in_the_largest_principal_value_percent": 4}, "PBEsol": {"overlap_of_the_atoms'_spins": 0.95, "shells_with_the_same_sign_of_a": "6 of 6", "same_strongest_shell": true, "mean_change_in_the_largest_principal_value_percent": 24}}, "host_crystal": {"space_group": "R-3c", "primitive_cell_Å": ["-4.7596 0.0000 0.0000", "2.3798 -4.1219 0.0000", "-2.3798 1.3740 4.3321"], "supercell_matrix": [[-2, -3, -1], [0, 2, -1], [3, 0, -1]], "nearest_image_Å": 12.7}, "run_times": ["a rough start in PBEsol or PBEsol+U, an HSE06 relaxation, and the couplings in HSE06 and then in the three other methods, in VASP (191 atoms): 4,498 s on 16 vCPUs (AMD EPYC)."]}